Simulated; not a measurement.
{"formula": "CeOs4P12", "space_group": "Im-3", "property": "the elastic constants, and the bulk, shear and Young's moduli", "method": {"name": "small strains, starting from the crystal as relaxed in r²SCAN+D3", "program": "our DFT code", "run_in": "r²SCAN+D3", "as_run": ["Our DFT code strained the relaxed crystal, in r²SCAN+D3."], "in_general": "The cell is strained slightly along each independent direction, its atoms are relaxed, and the elastic constants are read from the stresses, in the ground state's own method and magnetic order. The moduli are Hill's means for a dense polycrystal at 0 K. They say how a perfect crystal gives at first, and nothing of when it yields or breaks. Our DFT code, VASP or ABINIT gives the forces and stresses, and our own scripts fit the constants to them. Outside our DFT code they also relax the atoms, and they correct VASP's stress for its cutoff.", "caveats": ["A shear can turn the partly filled f orbitals, and so soften the crystal far more here than it really does, or even make it seem unstable."]}, "notes": ["Our DFT code strained the relaxed crystal, in r²SCAN+D3.", "A shear can turn the partly filled f orbitals, and so soften the crystal far more here than it really does, or even make it seem unstable."], "values": {"bulk_modulus_in_GPa": 195, "shear_modulus_in_GPa": 134, "Young's_modulus_in_GPa": 327}, "structure": {"cell": {"a": 8.055}, "sites": [["Ce", "2a", 0, 0, 0], ["Os", "8c", 0.25, 0.25, 0.25], ["P", "24g", 0, 0.1431, 0.356]], "relaxed_in": "r²SCAN+D3", "starting_structure": "a calculated one from the Materials Project"}, "notes_on_the_results": {"notes": ["Elastic constants in GPa (atoms relaxed under strains of about 1%): C₁₁ = 378, C₁₂ = 103, C₄₄ = 132.", "A polycrystal, by Hill's mean: bulk modulus 195 GPa, shear modulus 134 GPa, Young's modulus 327 GPa, Poisson's ratio 0.22."]}, "run_times": {"this_calculation": ["Our DFT code, r²SCAN+D3 relaxation in a fixed cell for the elastic constants, 3 runs (34 atoms, 9×9×9 k-mesh, spin-polarised): from 3.1 min (2 steps) to 50 min (4 steps) on 16 vCPUs (AMD EPYC), summing to 71 min."]}}